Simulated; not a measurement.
{"formula": "Sr6Y2Al4O15", "space_group": "C2", "property": "Raman spectrum", "method": {"name": "harmonic modes at Γ, from force constants, Born charges and Raman tensors by perturbation theory in r²SCAN, with Placzek's formula for a powder's areas at 532 nm and 300 K, off resonance", "program": "The DFT code, with our own scripts for the modes, their symmetries and their areas", "known_error": "In our tests on 40 insulators, half of 110 measured Raman lines were met within 1.4%, and nine in ten within 7%; the line of largest area was the one that is measured strongest in 8 of 10 crystals (whose spectra we took from memory), and no efficiency was set against a measured one."}, "notes": ["Strongest means of largest area. Widths aren't calculated, and a narrow line may stand taller.", "Only a few kinds of bond are examined in naming a mode's motion, so it may also stretch others.", "Stability away from Γ wasn't calculated.", "The remaining notes are on the crystal's structure and ground state.", "The gap in r²SCAN is typically 20 to 30% too narrow, by our tests."], "caution": "Some of these results are doubtful; see the notes after them.", "structure": {"cell": {"a": 17.579, "b": 5.732, "c": 7.698, "beta": 90.75}, "sites": [["Sr", "2a", 0, 0, 0], ["Sr", "2b", 0, 0.9354, 0.5], ["Sr", "4c", 0.1591, 0.5645, 0.9672], ["Sr", "4c", 0.1733, 0.5452, 0.5043], ["Y", "4c", 0.157, 0.0405, 0.2463], ["Al", "4c", 0.013, 0.5006, 0.2267], ["Al", "4c", 0.1907, 0.0522, 0.7561], ["O", "2a", 0, 0.5041, 0], ["O", "4c", 0.0432, 0.216, 0.272], ["O", "4c", 0.0706, 0.6139, 0.6918], ["O", "4c", 0.0883, 0.7041, 0.2589], ["O", "4c", 0.1371, 0.0327, 0.9482], ["O", "4c", 0.1591, 0.0401, 0.5372], ["O", "4c", 0.2399, 0.3199, 0.7668], ["O", "4c", 0.2394, 0.3292, 0.227]], "relaxed_in": "r²SCAN", "starting_structure": "a calculated one from the Materials Project"}, "values": {"lines_allowed_by_symmetry": 78, "strongest_line_cm-1": 783, "strongest_line_percent_of_area": 5, "strongest_line_efficiency_1e-9_per_cm_per_sr": 4.5, "total_efficiency_1e-9_per_cm_per_sr": 91, "lines": [{"frequency_cm-1": 59, "symmetry": "A", "area_percent_of_strongest": 72, "kinetic_energy_and_motion": "Sr 91%"}, {"frequency_cm-1": 64, "symmetry": "B", "area_percent_of_strongest": 22, "kinetic_energy_and_motion": "Sr 80%, O 18%"}, {"frequency_cm-1": 66, "symmetry": "B", "area_percent_of_strongest": 34, "kinetic_energy_and_motion": "Sr 72%, O 22%"}, {"frequency_cm-1": 73, "symmetry": "A", "area_percent_of_strongest": 54, "kinetic_energy_and_motion": "Sr 69%, O 25%"}, {"frequency_cm-1": 78, "symmetry": "B", "area_percent_of_strongest": 35, "kinetic_energy_and_motion": "Sr 75%, O 21%"}, {"frequency_cm-1": 88, "symmetry": "A", "area_percent_of_strongest": 56, "kinetic_energy_and_motion": "Sr 76%, O 17%"}, {"frequency_cm-1": 89, "symmetry": "B", "area_percent_of_strongest": 24, "kinetic_energy_and_motion": "Sr 67%, O 28%"}, {"frequency_cm-1": 94, "symmetry": "A", "area_percent_of_strongest": 75, "kinetic_energy_and_motion": "Sr 66%, O 29%"}, {"frequency_cm-1": 95, "symmetry": "B", "area_percent_of_strongest": 28, "kinetic_energy_and_motion": "Sr 61%, O 28%"}, {"frequency_cm-1": 106, "symmetry": "A", "area_percent_of_strongest": 17, "kinetic_energy_and_motion": "Sr 80%, O 16%"}, {"frequency_cm-1": 110, "symmetry": "A", "area_percent_of_strongest": 24, "kinetic_energy_and_motion": "Sr 71%, O 26%"}, {"frequency_cm-1": 110, "symmetry": "B", "area_percent_of_strongest": 17, "kinetic_energy_and_motion": "Sr 51%, O 38%"}, {"frequency_cm-1": 116, "symmetry": "A", "area_percent_of_strongest": 41, "kinetic_energy_and_motion": "Sr 46%, O 41%"}, {"frequency_cm-1": 127, "symmetry": "B", "area_percent_of_strongest": 9, "kinetic_energy_and_motion": "Sr 58%, O 28%"}, {"frequency_cm-1": 135, "symmetry": "A", "area_percent_of_strongest": 24, "kinetic_energy_and_motion": "Sr 41%, O 35%, Y 19%"}, {"frequency_cm-1": 139, "symmetry": "B", "area_percent_of_strongest": 20, "kinetic_energy_and_motion": "Sr 59%, O 34%"}, {"frequency_cm-1": 149, "symmetry": "B", "area_percent_of_strongest": 13, "kinetic_energy_and_motion": "Sr 50%, Y 24%, O 23%"}, {"frequency_cm-1": 150, "symmetry": "A", "area_percent_of_strongest": 12, "kinetic_energy_and_motion": "O 43%, Sr 29%, Y 25%"}, {"frequency_cm-1": 157, "symmetry": "A", "area_percent_of_strongest": 24, "kinetic_energy_and_motion": "Sr 44%, O 28%, Y 22%"}, {"frequency_cm-1": 158, "symmetry": "B", "area_percent_of_strongest": 3, "kinetic_energy_and_motion": "O 48%, Sr 41%"}, {"frequency_cm-1": 164, "symmetry": "A", "area_percent_of_strongest": 67, "kinetic_energy_and_motion": "O 60%, Sr 32%"}, {"frequency_cm-1": 166, "symmetry": "B", "area_percent_of_strongest": 14, "kinetic_energy_and_motion": "Sr 47%, O 42%"}, {"frequency_cm-1": 170, "symmetry": "B", "area_percent_of_strongest": 7, "kinetic_energy_and_motion": "Sr 41%, O 31%, Y 19%"}, {"frequency_cm-1": 178, "symmetry": "B", "area_percent_of_strongest": 14, "kinetic_energy_and_motion": "O 54%, Sr 37%"}, {"frequency_cm-1": 180, "symmetry": "A", "area_percent_of_strongest": 46, "kinetic_energy_and_motion": "O 59%, Sr 28%"}, {"frequency_cm-1": 186, "symmetry": "A", "area_percent_of_strongest": 9, "kinetic_energy_and_motion": "Y 40%, O 39%"}, {"frequency_cm-1": 191, "symmetry": "B", "area_percent_of_strongest": 22, "kinetic_energy_and_motion": "O 75%"}, {"frequency_cm-1": 199, "symmetry": "A", "area_percent_of_strongest": 43, "kinetic_energy_and_motion": "O 72%, Sr 16%"}, {"frequency_cm-1": 203, "symmetry": "B", "area_percent_of_strongest": 6, "kinetic_energy_and_motion": "O 57%, Al 20%, Sr 15%"}, {"frequency_cm-1": 213, "symmetry": "A", "area_percent_of_strongest": 23, "kinetic_energy_and_motion": "O 60%, Y 23%, Sr 15%"}, {"frequency_cm-1": 214, "symmetry": "B", "area_percent_of_strongest": 17, "kinetic_energy_and_motion": "Sr 48%, O 42%"}, {"frequency_cm-1": 218, "symmetry": "B", "area_percent_of_strongest": 15, "kinetic_energy_and_motion": "O 55%, Sr 20%, Y 19%"}, {"frequency_cm-1": 221, "symmetry": "A", "area_percent_of_strongest": 40, "kinetic_energy_and_motion": "O 80%"}, {"frequency_cm-1": 232, "symmetry": "A", "area_percent_of_strongest": 47, "kinetic_energy_and_motion": "O 56%, Y 37%"}, {"frequency_cm-1": 235, "symmetry": "B", "area_percent_of_strongest": 45, "kinetic_energy_and_motion": "O 56%, Y 21%"}, {"frequency_cm-1": 247, "symmetry": "B", "area_percent_of_strongest": 14, "kinetic_energy_and_motion": "O 46%, Y 30%, Sr 22%"}, {"frequency_cm-1": 256, "symmetry": "A", "area_percent_of_strongest": 15, "kinetic_energy_and_motion": "O 61%, Y 33%"}, {"frequency_cm-1": 257, "symmetry": "B", "area_percent_of_strongest": 6, "kinetic_energy_and_motion": "O 72%"}, {"frequency_cm-1": 274, "symmetry": "B", "area_percent_of_strongest": 3, "kinetic_energy_and_motion": "O 54%, Y 32%"}, {"frequency_cm-1": 278, "symmetry": "A", "area_percent_of_strongest": 80, "kinetic_energy_and_motion": "O 74%, Al 17%; shifts AlO₄ groups"}, {"frequency_cm-1": 296, "symmetry": "A", "area_percent_of_strongest": 10, "kinetic_energy_and_motion": "O 89%; bends AlO₄ groups"}, {"frequency_cm-1": 296, "symmetry": "B", "area_percent_of_strongest": 4, "kinetic_energy_and_motion": "O 66%, Y 16%"}, {"frequency_cm-1": 306, "symmetry": "A", "area_percent_of_strongest": 29, "kinetic_energy_and_motion": "O 73%, Al 16%"}, {"frequency_cm-1": 306, "symmetry": "B", "area_percent_of_strongest": 14, "kinetic_energy_and_motion": "O 92%; bends Al₂O₇ groups"}, {"frequency_cm-1": 329, "symmetry": "A", "area_percent_of_strongest": 41, "kinetic_energy_and_motion": "O 83%, Al 15%; bends Al₂O₇ groups"}, {"frequency_cm-1": 347, "symmetry": "A", "area_percent_of_strongest": 7, "kinetic_energy_and_motion": "O 91%"}, {"frequency_cm-1": 350, "symmetry": "B", "area_percent_of_strongest": 18, "kinetic_energy_and_motion": "O 94%; bends AlO₄ groups"}, {"frequency_cm-1": 353, "symmetry": "B", "area_percent_of_strongest": 26, "kinetic_energy_and_motion": "O 92%; bends Al₂O₇ groups"}, {"frequency_cm-1": 356, "symmetry": "A", "area_percent_of_strongest": 59, "kinetic_energy_and_motion": "O 73%, Al 18%"}, {"frequency_cm-1": 362, "symmetry": "A", "area_percent_of_strongest": 37, "kinetic_energy_and_motion": "O 86%; bends Al₂O₇ groups"}, {"frequency_cm-1": 365, "symmetry": "B", "area_percent_of_strongest": 23, "kinetic_energy_and_motion": "O 83%; bends AlO₄ groups"}, {"frequency_cm-1": 399, "symmetry": "B", "area_percent_of_strongest": 5, "kinetic_energy_and_motion": "O 62%, Al 36%; bends Al₂O₇ groups"}, {"frequency_cm-1": 413, "symmetry": "A", "area_percent_of_strongest": 36, "kinetic_energy_and_motion": "O 61%, Al 38%; bends Al₂O₇ groups"}, {"frequency_cm-1": 427, "symmetry": "B", "area_percent_of_strongest": 4, "kinetic_energy_and_motion": "O 58%, Al 38%; bends Al₂O₇ groups"}, {"frequency_cm-1": 432, "symmetry": "B", "area_percent_of_strongest": 4, "kinetic_energy_and_motion": "O 58%, Al 38%"}, {"frequency_cm-1": 442, "symmetry": "B", "area_percent_of_strongest": 3, "kinetic_energy_and_motion": "O 53%, Al 43%; bends AlO₄ groups"}, {"frequency_cm-1": 445, "symmetry": "A", "area_percent_of_strongest": 7, "kinetic_energy_and_motion": "O 52%, Al 42%; bends AlO₄ groups"}, {"frequency_cm-1": 456, "symmetry": "B", "area_percent_of_strongest": 2, "kinetic_energy_and_motion": "O 55%, Al 39%; bends AlO₄ groups"}, {"frequency_cm-1": 461, "symmetry": "A", "area_percent_of_strongest": 18, "kinetic_energy_and_motion": "O 63%, Al 35%"}, {"frequency_cm-1": 473, "symmetry": "A", "area_percent_of_strongest": 31, "kinetic_energy_and_motion": "O 73%, Al 22%"}, {"frequency_cm-1": 481, "symmetry": "B", "area_percent_of_strongest": 32, "kinetic_energy_and_motion": "O 76%, Al 22%"}, {"frequency_cm-1": 487, "symmetry": "A", "area_percent_of_strongest": 12, "kinetic_energy_and_motion": "O 70%, Al 25%; bends AlO₄ groups"}, {"frequency_cm-1": 557, "symmetry": "A", "area_percent_of_strongest": 40, "kinetic_energy_and_motion": "Al 62%, O 37%; stretches Al–O symmetrically"}, {"frequency_cm-1": 689, "symmetry": "B", "area_percent_of_strongest": 10, "kinetic_energy_and_motion": "O 80%, Al 20%; stretches Al–O"}, {"frequency_cm-1": 699, "symmetry": "A", "area_percent_of_strongest": 81, "kinetic_energy_and_motion": "O 71%, Al 29%; stretches Al–O antisymmetrically"}, {"frequency_cm-1": 713, "symmetry": "A", "area_percent_of_strongest": 33, "kinetic_energy_and_motion": "O 69%, Al 31%; stretches Al–O antisymmetrically"}, {"frequency_cm-1": 718, "symmetry": "B", "area_percent_of_strongest": 40, "kinetic_energy_and_motion": "O 69%, Al 31%; stretches Al–O antisymmetrically"}, {"frequency_cm-1": 724, "symmetry": "A", "area_percent_of_strongest": 12, "kinetic_energy_and_motion": "O 69%, Al 31%; stretches Al–O antisymmetrically"}, {"frequency_cm-1": 730, "symmetry": "B", "area_percent_of_strongest": 44, "kinetic_energy_and_motion": "O 80%, Al 19%; stretches Al–O"}, {"frequency_cm-1": 733, "symmetry": "B", "area_percent_of_strongest": 38, "kinetic_energy_and_motion": "O 72%, Al 28%; stretches Al–O antisymmetrically"}, {"frequency_cm-1": 745, "symmetry": "A", "area_percent_of_strongest": 50, "kinetic_energy_and_motion": "O 68%, Al 32%; stretches Al–O"}, {"frequency_cm-1": 753, "symmetry": "B", "area_percent_of_strongest": 8, "kinetic_energy_and_motion": "O 68%, Al 32%; stretches Al–O antisymmetrically"}, {"frequency_cm-1": 756, "symmetry": "A", "area_percent_of_strongest": 10, "kinetic_energy_and_motion": "O 79%, Al 21%; stretches Al–O"}, {"frequency_cm-1": 779, "symmetry": "B", "area_percent_of_strongest": 9, "kinetic_energy_and_motion": "O 76%, Al 24%; stretches Al–O"}, {"frequency_cm-1": 783, "symmetry": "A", "area_percent_of_strongest": 100, "kinetic_energy_and_motion": "O 80%, Al 19%; stretches Al–O"}, {"frequency_cm-1": 818, "symmetry": "A", "area_percent_of_strongest": 9, "kinetic_energy_and_motion": "O 64%, Al 36%; stretches Al–O antisymmetrically"}, {"frequency_cm-1": 836, "symmetry": "B", "area_percent_of_strongest": 4, "kinetic_energy_and_motion": "O 64%, Al 36%; stretches Al–O antisymmetrically"}, {"frequency_cm-1": 910, "symmetry": "B", "area_percent_of_strongest": "<1", "kinetic_energy_and_motion": "O 86%; stretches Al–O antisymmetrically"}], "optical_modes_by_where_symmetry_allows_them": {"Raman and infrared": "38A + 40B"}, "mean_electronic_permittivity": 3.27}, "ground_state": {"method": "r²SCAN", "program": "dft", "energy_above_hull_meV_per_atom": 0, "magnetic_order": "none"}, "notes_on_the_results": {"notes": ["The line at 699 cm⁻¹ is 81% as strong as the strongest, so a small error could make them change places.", "In the vibration at 783 cm⁻¹, with the largest move of an atom taken as 0.1 Å, the first-order changes of length include −0.09 to +0.14 Å for Al–O (1.73 to 1.78 Å long, and changing most at 1.77), −0.09 to +0.01 Å for Y–O (2.21 to 2.32 Å long, and changing most at 2.21) and −0.09 to +0.03 Å for Sr–O (2.36 to 2.79 Å long, and changing most at 2.36).", "Polar modes are given at their transverse frequencies, with only the Raman area that is scattered within about 15 cm⁻¹ of those. Their longitudinal and oblique waves scatter at other frequencies, up to 928 cm⁻¹, and are left out of the lines, the total and the shares."]}, "run_times": {"this_property": ["r²SCAN DFPT Γ-point phonons, permittivity and Born charges with their ground state (27 atoms, 24 k-points, further k-points of its own for the field's response): 1.9 min on 16 vCPUs (AMD EPYC).", "r²SCAN DFPT Raman tensors and χ⁽²⁾ with their ground state (27 atoms, 18 k-points, 48-point k-mesh for the density and further k-points of its own for the field's response): 3.1 min on 16 vCPUs (AMD EPYC).", "Together these used 81 vCPU-minutes."]}}